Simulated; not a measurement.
{"formula": "ErNiIn", "space_group": "P-62m", "property": "phonon-limited electrical resistivity", "method": {"name": "Harmonic phonons and their coupling to the electrons by linear response in r²SCAN, without spin–orbit coupling, and then the Boltzmann equation, whose result our own script scales to the converged plasma energy", "program": "our DFT code", "known_error": "In our tests it gave 0.35 to 1.6 times the measured resistivities of 37 compounds, and typically 0.85 times, but no crystal in those tests has 4f moments."}, "notes": ["The mesh of phonons stands for a supercell 11 Å wide. The electrons' smearing of 0.4 eV, with which the phonons were calculated, can hide a weak charge-density wave. For the sums over the Fermi surface, the phonons and their coupling were interpolated onto a much denser mesh.", "The resistivity that is given without an axis is the inverse of the conductivity's mean over directions, the mean free path is a mean too, and the plasma energy a root mean square.", "Spin fluctuations are left out, and if they are strong here they would add to the resistivity. The 4f moments of Er, which would scatter the carriers too, are left out.", "In our tests on 20 superconductors, λ in r²SCAN was typically 1.5 times the value inferred from experiment.", "The remaining notes are on the crystal's structure and ground state.", "Er is calculated as trivalent, with its 4f electrons held in the core, so their moment and levels are left out. Its PAW file is pslibrary's, regenerated with an added f projector that was set by agreement with VASP."], "values": {"resistivity_300K_microohm_cm": 44, "resistivity_by_axis_300K_microohm_cm": {"a": 69, "c": 26}, "resistivity_rise_300K_percent_per_K": 0.35, "resistivity_77K_microohm_cm": 8.6, "resistivity_of_8nm_wire_along_best_of_three_axes_300K_microohm_cm": 29, "current_weighted_mean_free_path_300K_nm": 4.0, "drude_lifetime_300K_fs": 7.5, "electronic_thermal_conductivity_by_wiedemann_franz_300K_W_per_m_K": 17, "plasma_energy_eV": 3.8, "plasma_energy_by_axis_eV": {"a": 3.0, "c": 5.1}, "root_mean_square_fermi_speed_1e6_m_per_s": 0.37, "states_of_both_spins_at_fermi_level_per_eV_per_atom": 0.82, "electron_phonon_coupling_lambda": 0.55, "transport_electron_phonon_coupling": 0.54, "phonon_energy_below_which_half_of_the_transport_coupling_lies_meV": 11, "phonon_energy_below_which_half_of_the_resistivity_at_77K_lies_meV": 10}, "structure": {"cell": {"a": 7.375, "c": 3.708}, "sites": [["Er", "3f", 0.4104, 0, 0], ["Ni", "1a", 0, 0, 0], ["Ni", "2d", "1/3", "2/3", 0.5], ["In", "3g", 0.7445, 0, 0.5]], "relaxed_in": "r²SCAN", "starting_structure": "a calculated one from the Materials Project"}, "ground_state": {"method": "r²SCAN", "program": "our DFT code", "energy_above_hull_meV_per_atom": 6, "magnetic_order_without_4f_moments": "none"}, "notes_on_the_results": {"notes": ["In μΩ cm, the resistivity is 1207 times the transport coupling, λ_tr, over the square of the plasma energy in eV, times 0.98 for how fully 300 K excites the phonons, and times 1.03 for the rest: the current favours the states that scatter least, and the bands change within kT of the Fermi level. The rise with temperature and the value at 77 K are by Ziman's formula, which at 77 K lay 10 to 80% above the full Boltzmann equation in our tests.", "The wire is a square one along c, the best of three directions at right angles, whose walls scatter every electron diffusely. Wires in other directions may differ: in our two tests on cubic metals, they gave up to 7% more in NiAl, and about twice as much in ReO₃.", "The mean free path isn't scaled to the converged plasma energy, and its convergence with the mesh for the Fermi surface wasn't checked. With an eighth of the points on the mesh for the Fermi surface, the resistivity comes out 1% higher, and the wire's differs by 1%. The density of states on the mesh for the Fermi surface is 6% below the converged one, so λ is probably about as much too low. The figure that is given for the states at the Fermi level is the converged one, and not the mesh's. The phonons' own mesh wasn't refined. At q = (0, 0, 0.5) and q = (0.5, 0, 0.5) in the reciprocal axes of the cell that is given, where a distortion would double the primitive cell, the phonons are merely interpolated, so an instability there could be missed."]}, "run_times": {"this_property": ["Our DFT code, r²SCAN single point, 2 runs (9 atoms): 10 s (54 k-points) and 32 s (637 k-points) on 4 vCPUs (AMD EPYC).", "Our DFT code, r²SCAN relaxation (9 atoms, 250 k-points, 6 steps): 35 s on 4 vCPUs (AMD EPYC).", "Our DFT code, r²SCAN relaxation (9 atoms, 637 k-points, 5 steps): 15 s on 16 vCPUs (AMD EPYC).", "Our DFT code, r²SCAN DFPT electron–phonon coupling with its ground state, Boltzmann resistivity and Eliashberg equations (9 atoms, 324 k-points, 12-point q-mesh, 6,144-point fine k- and q-mesh): 16 min on 60 vCPUs (Intel Xeon).", "Together these used 16 vCPU-hours."]}}